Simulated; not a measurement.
{"formula": "CsNiI3", "space_group": "P6_3/mmc", "property": "infrared spectrum", "method": {"name": "r²SCAN+U+rVV10 (U = 2.4 eV on Ni), from the harmonic vibrations at Γ and the Born charges, with those charges from Berry phases, and with the electronic permittivity in HSE06", "program": "dft", "known_error": "In our tests of r²SCAN on 200 measured infrared and Raman lines of 41 crystals, half of the frequencies were within 1.6% and nine in ten within 7%, soft ones worst, but no intensity was compared with a measurement; none of those tests was on a magnet."}, "notes": ["By symmetry, the optical modes are A1g + E1g + 3E2g, seen in Raman spectra alone; 2A2u + 3E1u, seen in infrared spectra alone; and A2g + 2B1g + B1u + 2B2u + 2E2u, seen in neither.", "Only a few kinds of bond are examined in naming a mode's motion, so it may also stretch others.", "The magnetic order has less symmetry than the atoms, and the modes are averaged over its domains, so any splitting that it causes is left out.", "The lines are at their harmonic, transverse frequencies. Stability away from Γ wasn't calculated. Intensities are areas, averaged over directions and for a mole of the formula as it's written. A relative one has the largest as 100, and is null where symmetry forbids the line. Brackets give the direction of the field that is absorbed. Only the main shares of the kinetic energy are given.", "The values leave out spin–orbit coupling.", "The remaining notes are on the crystal's structure and ground state.", "In our tests on five chlorides and bromides, the gap in r²SCAN with a U was up to 1.5 eV too narrow.", "With spin–orbit coupling a gap in r²SCAN+U+rVV10 is usually too narrow, so it needn't be nearer the real one than the gap without.", "r²SCAN+U+rVV10 can choose the wrong magnetic order, or give one to a crystal that really has none."], "caution": "Some of these results are doubtful; see the notes after them.", "values": {"infrared_active_lines": 5, "strongest_line_cm-1": 126, "its_intensity_km_per_mol": 141, "total_intensity_km_per_mol": 306, "highest_polar_longitudinal_frequency_cm-1": 169, "lines": [{"frequency_cm-1": 33, "symmetry": "A2g", "relative_intensity": null, "raman_active": false, "kinetic_energy": "I 100%"}, {"frequency_cm-1": 38, "symmetry": "B1g", "relative_intensity": null, "raman_active": false, "kinetic_energy": "Cs 99%"}, {"frequency_cm-1": 40, "symmetry": "E2g", "relative_intensity": null, "raman_active": true, "kinetic_energy": "Cs 76%, I 24%"}, {"frequency_cm-1": 41, "symmetry": "A2u (∥ c)", "relative_intensity": 12, "raman_active": false, "kinetic_energy": "Cs 77%, I 20%"}, {"frequency_cm-1": 51, "symmetry": "E1u (⊥ c)", "relative_intensity": 33, "raman_active": false, "kinetic_energy": "Cs 72%, I 24%"}, {"frequency_cm-1": 59, "symmetry": "E1g", "relative_intensity": null, "raman_active": true, "kinetic_energy": "I 100%"}, {"frequency_cm-1": 64, "symmetry": "B1u", "relative_intensity": null, "raman_active": false, "kinetic_energy": "I 100%"}, {"frequency_cm-1": 66, "symmetry": "E2g", "relative_intensity": null, "raman_active": true, "kinetic_energy": "I 82%, Cs 18%"}, {"frequency_cm-1": 84, "symmetry": "E2u", "relative_intensity": null, "raman_active": false, "kinetic_energy": "I 89%"}, {"frequency_cm-1": 87, "symmetry": "E1u (⊥ c)", "relative_intensity": 1, "raman_active": false, "kinetic_energy": "I 93%"}, {"frequency_cm-1": 88, "symmetry": "E2g", "relative_intensity": null, "raman_active": true, "kinetic_energy": "I 94%"}, {"frequency_cm-1": 94, "symmetry": "B2u", "relative_intensity": null, "raman_active": false, "kinetic_energy": "I 86%"}, {"frequency_cm-1": 110, "symmetry": "B1g", "relative_intensity": null, "raman_active": false, "kinetic_energy": "I 99%"}, {"frequency_cm-1": 123, "symmetry": "A1g", "relative_intensity": null, "raman_active": true, "kinetic_energy": "I 100%"}, {"frequency_cm-1": 123, "symmetry": "E2u", "relative_intensity": null, "raman_active": false, "kinetic_energy": "Ni 89%", "motion": "stretches Ni–I"}, {"frequency_cm-1": 126, "symmetry": "A2u (∥ c)", "relative_intensity": 100, "raman_active": false, "kinetic_energy": "Ni 86%", "motion": "stretches Ni–I"}, {"frequency_cm-1": 158, "symmetry": "E1u (⊥ c)", "relative_intensity": 71, "raman_active": false, "kinetic_energy": "Ni 83%, I 17%", "motion": "stretches Ni–I"}, {"frequency_cm-1": 176, "symmetry": "B2u", "relative_intensity": null, "raman_active": false, "kinetic_energy": "Ni 86%", "motion": "stretches Ni–I"}]}, "structure": {"cell": {"a": 7.987, "c": 6.699}, "sites": [["Cs", "2c", "1/3", "2/3", 0.25], ["Ni", "2a", 0, 0, 0], ["I", "6h", 0.84, 0.68, 0.25]], "relaxed_in": "r²SCAN+U+rVV10 (U = 2.4 eV on Ni)", "starting_structure": "a measured one from the Crystallography Open Database"}, "ground_state": {"method": "r²SCAN+U+rVV10", "program": "dft", "energy_above_hull_meV_per_atom": 0, "magnetic_order": "antiferromagnetic"}, "notes_on_the_results": {"notes": ["Those differ slightly, which adds to the error of any difference between the runs, and can by itself fail a check.", "The field's k-mesh was a little too coarse. So HSE06's response is corrected by half of the change that PBEsol+U shows from that mesh to a converged one, since HSE06's electronic permittivity changed by about that share in our tests. Uncorrected, the mean electronic permittivity is 4.11. In our tests HSE06's electronic permittivity was 5% below the measured one in MnO, and 7 to 25% below PBEsol+U's in four oxides.", "The Born charges, as means over directions and each element's atoms, are 1.45 for Cs, 1.77 for Ni and −1.07 for I. A line's dipole needn't follow from the mean Born charges, since their principal values run from 1.38 to 2.53 for Ni and from −1.38 to −0.55 for I.", "The remaining notes are on the crystal's structure and ground state.", "The ground state's band edges weren't searched for again with spin–orbit coupling, so its gap with that may be too wide."]}, "run_times": {"this_property": ["r²SCAN+U+rVV10 finite-difference Γ-point phonons with their ground state (20 atoms, 24 k-points, spin-polarised): 5.4 min on 16 vCPUs (AMD EPYC).", "r²SCAN+U+rVV10 single point with Berry-phase polarisation, 13 runs (20 atoms, 60 k-points, spin-polarised): 23 to 95 s each on 16 vCPUs (AMD EPYC), summing to 16 min.", "HSE06 single point (20 atoms, 8 k-points, spin-polarised): 71 s on 16 vCPUs (AMD EPYC).", "HSE06 DFPT permittivity and Born charges with their ground state (20 atoms, 8 k-points, spin-polarised): 54 min on 32 vCPUs (AMD EPYC).", "PBEsol+U single point (20 atoms, 18 k-points, spin-polarised): 30 s on 4 vCPUs (AMD EPYC).", "PBEsol+U single point (20 atoms, 60 k-points, spin-polarised): 13 s on 16 vCPUs (AMD EPYC).", "PBEsol+U single point with band energies, 2 runs (20 atoms, 60 k-points, spin-polarised): 19 s (bands at 4 k-points) and 38 s (bands at 36 k-points) on 16 vCPUs (AMD EPYC).", "PBEsol+U DFPT permittivity and Born charges with their ground state (20 atoms, 8 k-points, spin-polarised): 3.5 min on 16 vCPUs (AMD EPYC).", "PBEsol+U DFPT permittivity and Born charges with their ground state (20 atoms, 36 k-points, further k-points of its own for the field's response, spin-polarised): 3.2 min on 16 vCPUs (AMD EPYC).", "Together these used 37 vCPU-hours."]}}